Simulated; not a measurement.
{"formula": "Cs5AgO2Se", "space_group": "P4/mmm", "property": "refractive index and optical absorption", "method": {"name": "r²SCAN+rVV10 by independent particles, moved to HSE06's gap, without excitons, local fields, phonons or spin–orbit coupling", "program": "dft", "known_error": "In our tests on 54 crystals with direct gaps over 1.2 eV, it missed the refractive index measured below the gap by 3% on average, while Abbe numbers were about a quarter too high, and absorption near the edge was often only half the measured."}, "notes": ["The onsets share the error of HSE06's gap. In our tests on 80 compounds of Cu or Ag, HSE06 missed the measured gap by 0.35 eV on average, and was usually too narrow.", "The remaining notes are on the crystal's structure and ground state.", "r²SCAN+rVV10 puts Cu's and Ag's filled d levels too high, so such a compound's gap is typically 0.6 to 1.1 eV too narrow, and can close."], "values": {"refractive_index_at_long_wavelengths": 1.86, "electronic_permittivity": 3.47, "refractive_index_at_589_nm": 1.95, "refractive_index_at_589_nm_by_polarisation": {"across c": 1.92, "along c": 2.0}, "birefringence_at_long_wavelengths": 0.057, "birefringence_at_589_nm": 0.08, "abbe_number": null, "onset_of_direct_absorption_at_1_per_μm_eV": 2.99, "onset_above_band_gap_eV": 0.63, "onset_of_direct_absorption_at_10_per_μm_eV": 3.46, "direct_absorption_at_589_nm_per_μm": 0, "efficiency_of_an_ideal_solar_cell_0.5_μm_thick_by_direct_absorption_percent": 4.1}, "structure": {"cell": {"a": 5.81, "c": 9.748}, "sites": [["Cs", "1a", 0, 0, 0], ["Cs", "4i", 0, 0.5, 0.2546], ["Ag", "1b", 0, 0, 0.5], ["O", "2g", 0, 0, 0.2944], ["Se", "1c", 0.5, 0.5, 0]], "relaxed_in": "r²SCAN+rVV10", "starting_structure": "a calculated one from the Alexandria database"}, "ground_state": {"method": "r²SCAN+rVV10", "program": "dft", "energy_above_hull_meV_per_atom": 19, "magnetic_order": "none"}, "notes_on_the_results": {"notes": ["Every transition is moved up by 1.00 eV, which makes the least direct gap 2.39 eV, as in HSE06. The band gap in HSE06 is 2.36 eV, and without phonons nothing is absorbed between the two.", "The transition across r²SCAN+rVV10's least direct gap, at Γ, is forbidden or nearly so: its Kane energy 2|p|²/m is under 0.01 eV. The first transition at that point whose mean Kane energy is 1 eV or more lies 1.41 eV higher.", "Direct absorption that is under 1 per μm, but can still matter in a thick piece, begins at the least direct gap of 2.39 eV.", "Some polarisation reaches 1 per μm at 2.87 eV, and at 3.29 eV all of them do, a spread of 0.41 eV. By axis, it is first reached at 3.29 eV across c and 2.87 eV along c. In between, the strongest absorption falls back to 1.8 per μm, at 3.26 eV.", "Up to 9 eV, the mean ε₂, smoothed by 0.1 eV, has peaks of 1.9 at 3.6 eV, 4.2 at 5.6 eV and 2.3 at 8.2 eV.", "The mean index rises by 0.0788 from 656 to 486 nm, for an Abbe number of 12.0, which doesn't count, since the crystal absorbs at or near those wavelengths.", "Sunlight (AM1.5G) offers 8.1 mA/cm² above the band gap of 2.36 eV, of which a film 500 nm thick on a mirror, with no reflection at its front, absorbs 2.2. With only the radiative loss of a perfect absorber with that gap, a film's efficiency would be 4.1%."]}, "run_times": {"this_property": ["HSE06 single point with band energies (9 atoms, 75 k-points, bands at 4 k-points): 34 s on 16 vCPUs (Intel Xeon).", "r²SCAN+rVV10 single point with independent-particle optics (9 atoms, 75 k-points, 102 bands, k·p interpolation between the k-points): 35 s on 4 vCPUs (Intel Xeon).", "r²SCAN+rVV10 single point with independent-particle optics (9 atoms, 75 k-points, 1 k-point for the optics, 16 empty bands): 19 s on 4 vCPUs (Intel Xeon).", "Together these used 13 vCPU-minutes."]}}